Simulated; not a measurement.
{"formula": "Y2ScN3", "space_group": "P-3m1", "property": "point defect", "of": {"defect": "Mg on Sc's site"}, "method": {"name": "DD-RSH-CAM supercell at one k-point, with the atoms held where r²SCAN left them after a search in PBEsol, and corrected for its size", "program": "VASP 6.6.1, with our DFT code for the band gap and the permittivities, and pydefect 0.10.1 for the correction", "known_error": "Four deep acceptors' levels were 0.4 to 1.2 eV deeper than measured."}, "notes": ["Charges from +1 to −1 were calculated, in a supercell of 54 atoms whose images lie 10.1 Å apart. There, at one mean-value k-point, away from Γ, VASP relaxed nine defect structures with PBEsol, and then, with r²SCAN, the best at each charge that the defect held. A relaxation stops, often at its first step in the second functional, once it is predicted to gain under 4 meV more in the first or 8 meV in the second, and that gain is counted. One that runs out of steps may have up to 50 meV left. The size correction (after Kumagai and Oba) uses a static permittivity of 67 to 70 by axis.", "Only the nearest neighbours are listed, so longer bonds may be left out.", "A shallow level's depth isn't the hybrid's own, since the model takes its mass and permittivity from the study in r²SCAN."], "caution": "Some of these results are doubtful; see the notes after them.", "structure": {"cell": {"a": 3.373, "c": 8.256}, "sites": [["Y", "2d", "1/3", "2/3", 0.3266], ["Sc", "1a", 0, 0, 0], ["N", "1b", 0, 0, 0.5], ["N", "2d", "1/3", "2/3", 0.8458]], "relaxed_in": "r²SCAN", "starting_structure": "a calculated one from the Open Quantum Materials Database"}, "values": {"host_band_gap_eV": 0.99, "stable_charges": [0, -1], "transition_levels": [{"charges": "0/-1", "above_valence_band_eV": 0.0, "below_conduction_band_eV": 0.99, "kind": "shallow acceptor"}]}, "ground_state": {"method": "r²SCAN", "program": "our DFT code", "energy_above_hull_meV_per_atom": 51, "magnetic_order": "none"}, "notes_on_the_results": {"notes": ["VASP then ran DD-RSH-CAM on two of the defect's structures and on the perfect cell, with the atoms held. Those are the states that were stable in r²SCAN or might become so, and the hybrid hasn't tested any other charge. The valence-band top is the perfect cell's highest level, moved by r²SCAN's step from its k-point to the true top, and the gap of 1.0 eV is DD-RSH-CAM's by our DFT code. DD-RSH-CAM's share of exact exchange falls from 100% at short range to 10% at long range, which is the inverse of the crystal's electronic permittivity, and is half way between at 0.3 Å.", "As the Fermi level rises through the gap, the defect's charge goes from 0 to −1. (0/−1) is shallow: no deeper state of its hole was found, and a hydrogen-like model with a calculated band mass of 0.46 free-electron masses binds it by under 0.01 eV. No positive state was found to be stable in the gap.", "Counting from the valence-band top, the study from r²SCAN's energies, in HSE06's gap of 1.0 eV, has (0/−1) shallow, under 0.01 eV from the valence-band top by a hydrogen-like model.", "At a charge of −1, it has 6 N at 2.38 Å, where Sc had 6 N at 2.33 Å.", "In DD-RSH-CAM some of the charge is in a band at a charge of 0, so that state is left out.", "These further numbers aren't settled. A state at a charge of 0 isn't counted, since some of the charge is in a band. If it is counted, then by DD-RSH-CAM's own states, at 0 and −1, (0/−1) lies 0.06 eV inside the valence band. The energy of so spread a hole depends on the cell. At its one k-point, the perfect crystal's highest filled level lies 0.38 eV below the valence-band top, and the hole gains up to 0.21 eV by exchange with itself.", "The remaining notes are on the crystal's structure and ground state.", "In r²SCAN, a gap as narrow as this crystal's is often half the real one, or less."]}, "run_times": {"this_property": ["Our DFT code, r²SCAN DFPT permittivity and Born charges with their ground state (6 atoms, 243 k-points, 1,125-point k-mesh for the density and further k-points of its own for the field's response): 1.8 min on 4 vCPUs (AMD EPYC).", "Our DFT code, RPA@r²SCAN dielectric matrix at one q-point with its ground state (6 atoms, 9 k-points, 730 empty bands, 150 eV screening cutoff): 7 s on 4 vCPUs (AMD EPYC).", "Our DFT code, DD-RSH-CAM single point (6 atoms, 243 k-points): 25 s on 16 vCPUs (AMD EPYC).", "Our DFT code, DD-RSH-CAM's screened stand-in single point with band energies (6 atoms, 243 k-points, bands at 1 k-point): 35 s on 16 vCPUs (AMD EPYC).", "Our DFT code, r²SCAN single point (6 atoms, 144 k-points): 4 s on 4 vCPUs (Intel Xeon 6975P-C).", "Our DFT code, HSE06 single point with band energies (6 atoms, 243 k-points, bands at 1 k-point): 21 s on 16 vCPUs (AMD EPYC).", "Our DFT code, r²SCAN single point with band energies (6 atoms, 243 k-points, bands at 4 k-points): 7 s on 4 vCPUs (Intel Xeon Platinum 8488C).", "Our DFT code, r²SCAN DFPT Γ-point phonons, permittivity and Born charges with their ground state (6 atoms, 243 k-points, 1,125-point k-mesh for the density and further k-points of its own for the field's response): 87 s on 4 vCPUs (AMD EPYC 9R45).", "pydefect, finite-size charge corrections, 10 runs: 1 to 3 s each on 4 vCPUs (AMD EPYC), summing to 20 s.", "Its runs, timed or not, include those on the perfect crystal, and the semilocal search for the defect's structures."]}}